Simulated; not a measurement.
{"material": "amorphous In₅₄Sn₄₆ oxide", "family": "amorphous oxide semiconductors", "design": {"base": "Sn", "second": "In", "second_percent": 54, "third": null, "third_percent": 0, "fourth": null, "fourth_percent": 0}, "nominal_atomic_percent": {"In": 19.78, "O": 63.37, "Sn": 16.85}, "method": "One cell of this glass, which learned potentials quenched from the melt and DFT then relaxed. One cell's values scatter about the glass's. Springs kept the hot anions from pairing. So fast a quench leaves more disorder than a real glass has, and the composition may really crystallise or unmix. VASP then calculated the cells in r²SCAN+rVV10 at one k-point, without spin. A cell counts as relaxed if no force is over 0.15 eV/Å. A learned potential proposes how the ions follow a strain or a field, and directions in which it slides are pinned. That can leave one cell's modulus a fifth too high. The moduli are Voigt's averages, an upper bound. Neighbours are counted within 1.32 times the cation's usual distance to its three nearest anions, and their means are over the cations. The mean bond length averages each kind of bond's median. The formation energy is from the elements' crystals and molecules, whose runs had their own cutoff and k-meshes, with no correction. The electrons' responses are plain r²SCAN's. ε∞ is from our DFT code, by perturbation theory on a 3×3×3 mesh, with the cells as VASP had relaxed them. The ions' part of κ is VASP's, with Born charges from a finite field at one k-point. The spectrum is VASP's, of independent electrons on a 3×3×3 mesh, with the empty bands raised by HSE06's shift. Tauc's line is fitted where α is 30,000 to 200,000 per cm, and no gap is given where it ends well below the cells' lowest transitions. The index is at 633 nm, from our DFT code's ε∞, with that spectrum's dispersion.", "check_against_measurements": {"summary": "Against measurements on dense films and bulk glasses of oxides and oxynitrides, this method's mean error, and its root-mean-square error in a change, were: density 1% low and 5% (45 cases); Young's modulus 18% low and 21% (29 cases); index 1% high and 3% (34 cases); dielectric constant κ 3% low and 37% (76 cases); Tauc gap 13% low and 23% (31 cases, and 1 with no value). Over amorphous materials of all sorts, they were 1% high and 2% for 50 bond lengths, and 1% high and 13% for 53 coordination numbers. No formation energy or thermal conductivity was compared. Those cases had ε∞ from VASP's finite field at one k-point, so the index and κ with our DFT code's ε∞ haven't been compared with measurements.", "properties": {"density": {"bar": "met", "least_change_taken_as_resolved": "12%"}, "Young's modulus": {"bar": "missed, with an error in a change of 21% (23% among films), against a bar of 11% and 64% for predicting no change", "least_change_taken_as_resolved": "26%"}, "refractive index": {"bar": "missed, with an error in a change of 4.1% among films, against a bar of 3.5% and 19% for predicting no change", "least_change_taken_as_resolved": "7%"}, "dielectric constant κ": {"bar": "missed, with an error in a change of 37% (45% among films), against a bar of 15% and 90% for predicting no change", "least_change_taken_as_resolved": "57%"}, "mean bond length": {"bar": "missed, with an error in a change of 2.7% among films, against a bar of 2% and 22% for predicting no change", "least_change_taken_as_resolved": "4%"}, "mean coordination number": {"bar": "missed, with an error in a change of 13% (15% among films), against a bar of 10% and 69% for predicting no change", "least_change_taken_as_resolved": "17%"}}}, "atoms_in_the_cell": {"In": 20, "O": 64, "Sn": 17}, "density_g_per_cm3": 6.798, "youngs_modulus_gpa": 118.522, "mean_coordination": 5.811, "mean_bond_length_angstrom": 2.121, "formation_energy_ev_per_atom": -1.761, "static_dielectric_constant": 17.272, "refractive_index": 2.191, "bulk_modulus_gpa": 114.674, "shear_modulus_gpa": 44.633, "electronic_dielectric_constant": 4.482, "hse06_gap_between_levels_at_gamma_ev": 2.052, "failures": [], "structure_from_the_learned_potential": {"cubic_cell_side_angstrom": 10.936, "positions_angstrom": {"In": [[4.499, 1.114, 8.328], [6.182, 3.393, 3.637], [5.028, 6.069, 1.089], [5.296, 9.687, 6.068], [8.573, 5.763, 4.269], [3.076, 4.818, 9.65], [2.564, 8.861, 2.895], [8.042, 8.074, 2.183], [8.272, 7.71, 7.476], [2.733, 1.134, 5.161], [10.891, 7.671, 5.203], [0.364, 2.468, 0.145], [9.492, 4.851, 7.644], [5.745, 2.243, 0.56], [1.832, 4.692, 4.595], [5.589, 0.088, 3.036], [9.922, 10.772, 7.743], [10.662, 9.539, 0.361], [1.173, 2.302, 7.845], [8.535, 1.222, 2.157]], "O": [[8.945, 6.01, 2.196], [9.095, 7.96, 4.036], [6.898, 0.462, 1.141], [5.732, 3.27, 5.702], [10.423, 1.637, 9.009], [9.277, 6.329, 6.136], [1.644, 3.297, 9.593], [6.112, 0.671, 7.111], [7.148, 5.707, 7.719], [0.867, 7.53, 3.171], [10.067, 2.38, 2.887], [10.669, 4.866, 4.075], [6.947, 5.421, 0.271], [3.661, 7.158, 2.343], [7.321, 3.259, 1.889], [4.823, 2.063, 2.406], [0.975, 0.279, 7.196], [7.046, 1.412, 4.02], [2.616, 0.357, 9.583], [5.244, 8.956, 10.86], [4.814, 4.269, 8.27], [8.242, 0.174, 9.216], [0.263, 9.229, 9.204], [10.681, 7.45, 0.409], [9.661, 10.647, 3.348], [8.664, 4.352, 9.589], [8.261, 3.645, 4.878], [6.895, 8.563, 8.925], [6.473, 5.918, 4.932], [2.023, 4.909, 2.519], [1.746, 9.545, 1.018], [6.296, 7.058, 2.453], [4.806, 7.104, 7.302], [2.89, 8.521, 9.629], [1.862, 6.072, 10.928], [10.007, 6.687, 8.593], [3.996, 8.206, 4.931], [9.073, 2.435, 0.311], [10.611, 0.53, 1.049], [4.807, 4.792, 2.879], [3.101, 1.97, 7.071], [8.835, 0.618, 6.006], [1.728, 8.655, 6.687], [0.696, 1.735, 4.813], [4.152, 3.874, 0.404], [6.531, 2.774, 9.685], [10.672, 4.486, 0.803], [7.066, 9.615, 3.432], [8.22, 2.938, 7.476], [4.181, 9.799, 7.836], [9.761, 9.075, 6.447], [4.508, 0.155, 4.828], [4.043, 10.2, 2.007], [1.793, 1.998, 1.684], [4.839, 6.237, 9.961], [1.328, 6.266, 5.727], [5.146, 0.515, 10.231], [3.83, 5.54, 5.438], [10.92, 3.621, 6.666], [2.982, 3.018, 4.212], [7.158, 8.893, 6.086], [8.488, 9.185, 0.508], [1.793, 10.536, 3.887], [2.163, 6.22, 8.291]], "Sn": [[8.523, 9.816, 4.842], [8.667, 4.46, 0.862], [0.778, 7.126, 9.557], [4.902, 6.701, 3.879], [5.515, 5.095, 6.544], [0.614, 6.1, 1.703], [7.24, 1.912, 6.041], [0.5, 0.788, 2.942], [3.234, 3.344, 2.213], [2.922, 7.089, 6.541], [6.959, 10.077, 10.427], [4.878, 8.078, 9.06], [3.467, 10.144, 0.119], [6.499, 4.81, 9.392], [2.037, 9.865, 8.244], [10.17, 3.069, 4.791], [8.491, 2.215, 9.332]]}}, "structure_relaxed_by_dft": {"cubic_cell_side_angstrom": 10.925, "positions_angstrom": {"In": [[4.53, 1.169, 8.326], [6.18, 3.39, 3.631], [5.017, 6.084, 1.073], [5.3, 9.674, 6.069], [8.566, 5.756, 4.279], [3.074, 4.801, 9.632], [2.562, 8.853, 2.901], [8.031, 8.06, 2.189], [8.272, 7.703, 7.482], [2.727, 1.12, 5.173], [10.883, 7.659, 5.209], [0.363, 2.471, 0.156], [9.504, 4.852, 7.645], [5.736, 2.241, 0.558], [1.816, 4.647, 4.616], [5.583, 0.088, 3.039], [9.926, 10.757, 7.741], [10.637, 9.533, 0.354], [1.178, 2.301, 7.84], [8.523, 1.209, 2.153]], "O": [[8.895, 6.002, 2.202], [9.097, 7.955, 4.038], [6.888, 0.458, 1.131], [5.732, 3.267, 5.698], [10.419, 1.622, 8.993], [9.266, 6.323, 6.144], [1.622, 3.308, 9.587], [6.116, 0.67, 7.096], [7.136, 5.706, 7.715], [0.87, 7.516, 3.179], [10.049, 2.378, 2.882], [10.641, 4.849, 4.08], [6.929, 5.416, 0.267], [3.633, 7.144, 2.325], [7.312, 3.256, 1.882], [4.823, 2.057, 2.409], [0.991, 0.289, 7.152], [7.047, 1.403, 4.016], [2.587, 0.373, 9.583], [5.212, 8.95, 10.842], [4.811, 4.239, 8.255], [8.222, 0.17, 9.209], [0.254, 9.253, 9.185], [10.683, 7.445, 0.409], [9.665, 10.634, 3.345], [8.657, 4.351, 9.585], [8.241, 3.633, 4.884], [6.881, 8.552, 8.919], [6.465, 5.91, 4.914], [2.014, 4.888, 2.541], [1.732, 9.529, 1.019], [6.255, 7.097, 2.441], [4.801, 7.101, 7.282], [2.855, 8.508, 9.607], [1.889, 6.069, 10.919], [10.023, 6.688, 8.597], [3.981, 8.192, 4.917], [9.065, 2.433, 0.313], [10.604, 0.534, 1.041], [4.809, 4.79, 2.861], [3.114, 1.98, 7.074], [8.85, 0.632, 5.997], [1.722, 8.641, 6.683], [0.706, 1.742, 4.799], [4.145, 3.855, 0.39], [6.523, 2.755, 9.661], [10.662, 4.491, 0.816], [7.069, 9.611, 3.433], [8.216, 2.944, 7.471], [4.18, 9.799, 7.837], [9.76, 9.067, 6.451], [4.491, 0.133, 4.824], [4.032, 10.198, 2.005], [1.799, 1.993, 1.685], [4.827, 6.231, 9.933], [1.32, 6.246, 5.721], [5.13, 0.52, 10.221], [3.827, 5.521, 5.426], [10.922, 3.617, 6.661], [3.0, 3.002, 4.218], [7.162, 8.883, 6.087], [8.47, 9.176, 0.509], [1.784, 10.517, 3.89], [2.18, 6.21, 8.273]], "Sn": [[8.527, 9.81, 4.841], [8.654, 4.463, 0.864], [0.814, 7.145, 9.547], [4.879, 6.683, 3.864], [5.514, 5.091, 6.532], [0.648, 6.099, 1.695], [7.243, 1.915, 6.034], [0.505, 0.784, 2.933], [3.238, 3.338, 2.216], [2.917, 7.077, 6.518], [6.944, 10.061, 10.416], [4.858, 8.068, 9.044], [3.443, 10.146, 0.121], [6.49, 4.793, 9.377], [2.041, 9.88, 8.221], [10.146, 3.047, 4.79], [8.493, 2.206, 9.323]]}}, "run_times": ["melt and quench on the learned potential PET-MAD-S 1.6, 6 runs (101 atoms): 7,774 to 11,897 s each on 4 vCPUs (Intel Xeon).", "r²SCAN response to a field in our DFT code, 4 runs (101 atoms): 29 to 35 s each on one H100."]}